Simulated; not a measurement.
{"material": "amorphous C₄₀Si₃₁H₂₉ at 1.736 g/cm³", "family": "covalent amorphous films", "design": {"base": "C", "second": "H", "second_percent": 29, "third": "Si", "third_percent": 31, "fourth": null, "fourth_percent": 0, "packing": 73}, "nominal_atomic_percent": {"C": 40.0, "H": 29.0, "Si": 31.0}, "method": "One cell of this glass, which learned potentials quenched from the melt and DFT then relaxed. One cell's values scatter about the glass's. Springs hindered gas molecules from forming while it was hot, and where there is Si they also hinder any O from bonding to C or H. The density is an input. So fast a quench leaves far more dangling bonds than a real film has, and the composition may really crystallise or unmix. VASP then calculated the cells in r²SCAN+rVV10 at one k-point, without spin. A cell counts as relaxed if no force is over 0.15 eV/Å. A learned potential proposes how the ions follow a strain or a field, and directions in which it slides are pinned. That can leave one cell's modulus a fifth too high. The moduli are Voigt's averages, an upper bound. Neighbours are counted within 0.4 Å of the sum of their covalent radii but not across four-membered rings, and their means are over the atoms other than hydrogen. The mean bond length averages each kind of bond's median, and leaves out bonds to hydrogen. The formation energy is from the elements' crystals and molecules, whose runs had their own cutoff and k-meshes, with no correction. The electrons' responses are plain r²SCAN's. The spectrum is of independent electrons on a finer mesh, with the empty bands raised by HSE06's shift. The index is at 633 nm, from ε∞ in a finite field, with that spectrum's dispersion. A defect's absorption can pull a cell's index below √ε∞.", "check_against_measurements": {"summary": "Against measurements on deposited films, at their measured densities, this method's mean error, and its root-mean-square error in a change, were: Young's modulus 15% high and 31% (9 cases, and 4 with no value); index 31% high and 76% (10 cases, and 7 with no value); dielectric constant κ 4% low and 23% (13 cases, and 1 with no value). Over amorphous materials of all sorts, they were 1% high and 2% for 50 bond lengths, and 1% high and 13% for 53 coordination numbers. The index did no better than predicting no change. No formation energy or thermal conductivity was compared.", "properties": {"Young's modulus": {"bar": "missed, with an error in a change of 31%, against a bar of 22% and 143% for predicting no change", "least_change_taken_as_resolved": "37%"}, "dielectric constant κ": {"bar": "missed, with an error in a change of 23%, against a bar of 15% and 40% for predicting no change", "least_change_taken_as_resolved": "27%"}, "mean bond length": {"bar": "missed, with an error in a change of 2.7% among films, against a bar of 2% and 22% for predicting no change", "least_change_taken_as_resolved": "4%"}, "mean coordination number": {"bar": "missed, with an error in a change of 13% (15% among films), against a bar of 10% and 69% for predicting no change", "least_change_taken_as_resolved": "17%"}}, "failed": {"refractive index": "an error in a change of 76%, against a bar of 3.5% and 18% for predicting no change"}}, "atoms_in_the_cell": {"C": 50, "H": 36, "Si": 39}, "density_g_per_cm3": 1.736, "youngs_modulus_gpa": 79.342, "mean_coordination": 3.888, "mean_bond_length_angstrom": 1.878, "formation_energy_ev_per_atom": 0.108, "pressure_gpa": -2.438, "bulk_modulus_gpa": 41.901, "shear_modulus_gpa": 33.494, "failures": [], "structure_from_the_learned_potential": {"cubic_cell_side_angstrom": 11.833, "positions_angstrom": {"C": [[7.155, 2.351, 5.974], [11.181, 2.889, 9.616], [4.17, 8.515, 5.353], [5.089, 5.982, 3.576], [9.821, 6.666, 9.489], [4.434, 6.138, 8.795], [10.23, 8.707, 0.214], [2.943, 9.179, 9.249], [5.223, 0.312, 9.942], [11.626, 9.22, 9.316], [10.539, 7.922, 6.742], [11.815, 8.468, 4.033], [7.983, 9.472, 1.733], [5.289, 5.692, 2.057], [5.034, 8.91, 2.392], [4.823, 10.758, 6.959], [8.208, 2.609, 10.262], [4.485, 4.321, 11.516], [5.744, 3.26, 8.592], [9.702, 1.371, 7.774], [8.597, 4.361, 7.799], [9.269, 5.404, 0.4], [2.338, 9.252, 0.889], [1.502, 10.036, 11.797], [6.635, 6.452, 1.59], [8.618, 9.313, 8.33], [0.909, 9.893, 6.946], [10.284, 0.242, 8.566], [4.883, 10.593, 0.137], [2.978, 5.174, 6.008], [1.202, 0.059, 9.357], [9.445, 7.09, 6.105], [4.636, 7.389, 11.576], [5.628, 9.134, 9.398], [7.295, 3.674, 1.25], [10.411, 8.301, 3.484], [7.044, 8.808, 5.432], [7.351, 10.814, 2.223], [6.056, 5.247, 6.09], [4.283, 7.839, 6.755], [7.783, 7.952, 10.992], [7.961, 10.875, 10.743], [7.21, 7.074, 8.023], [8.485, 5.522, 3.76], [7.321, 7.981, 4.275], [6.951, 5.355, 10.414], [1.467, 6.854, 8.057], [4.084, 11.661, 10.994], [9.373, 4.562, 4.594], [7.306, 0.447, 8.234]], "H": [[10.386, 4.576, 4.173], [4.531, 3.421, 4.547], [1.881, 9.02, 1.849], [0.605, 7.568, 3.956], [7.496, 2.689, 4.996], [4.699, 2.879, 2.048], [10.27, 5.01, 0.616], [11.048, 4.97, 6.728], [7.539, 10.971, 3.288], [8.055, 0.024, 11.222], [5.57, 10.834, 4.374], [3.633, 3.636, 11.436], [9.065, 3.519, 4.542], [0.687, 6.509, 7.384], [8.449, 11.738, 5.75], [3.731, 0.68, 11.583], [3.211, 9.054, 5.308], [0.644, 7.519, 11.194], [10.655, 5.967, 9.362], [11.072, 0.648, 11.309], [2.852, 7.449, 3.21], [1.324, 6.345, 9.016], [0.085, 3.263, 8.901], [7.665, 2.706, 1.591], [11.258, 3.466, 10.541], [2.163, 5.53, 5.366], [7.783, 11.675, 1.702], [1.768, 0.716, 8.681], [2.638, 4.215, 6.412], [1.721, 10.439, 6.466], [2.567, 5.947, 1.045], [0.948, 10.823, 0.5], [0.525, 9.262, 3.522], [4.733, 0.025, 2.61], [6.193, 1.855, 5.796], [4.824, 2.863, 8.138]], "Si": [[5.615, 6.603, 7.357], [6.888, 3.827, 7.113], [4.538, 4.832, 5.007], [11.814, 10.84, 8.356], [5.306, 4.706, 9.802], [6.065, 10.573, 10.556], [4.359, 9.356, 7.977], [8.469, 9.445, 11.754], [8.226, 1.014, 6.726], [5.598, 11.685, 8.199], [7.985, 4.068, 11.354], [7.274, 8.401, 9.258], [9.613, 5.193, 6.403], [11.673, 8.867, 5.872], [8.083, 8.224, 6.842], [8.61, 11.081, 8.959], [9.411, 2.879, 8.861], [3.988, 5.902, 0.629], [0.043, 8.879, 11.133], [11.44, 1.037, 9.927], [3.154, 6.425, 7.414], [6.718, 1.835, 9.504], [6.756, 8.176, 2.44], [6.768, 6.031, 4.504], [5.467, 3.914, 1.306], [9.769, 8.917, 1.997], [8.162, 5.795, 8.942], [1.37, 8.674, 8.397], [8.084, 5.269, 1.901], [4.14, 8.93, 0.726], [2.464, 10.756, 10.308], [4.242, 7.719, 3.666], [9.104, 7.296, 4.284], [4.284, 7.809, 9.855], [9.406, 7.03, 11.27], [10.221, 8.282, 8.542], [5.485, 9.887, 5.498], [6.495, 6.822, 11.579], [5.449, 10.737, 1.962]]}}, "structure_relaxed_by_dft": {"cubic_cell_side_angstrom": 11.833, "positions_angstrom": {"C": [[7.137, 2.347, 5.987], [11.188, 2.899, 9.578], [4.143, 8.529, 5.338], [5.111, 6.014, 3.596], [9.831, 6.661, 9.485], [4.432, 6.142, 8.8], [10.229, 8.705, 0.2], [2.944, 9.183, 9.261], [5.237, 0.333, 9.944], [11.618, 9.233, 9.316], [10.585, 7.887, 6.739], [0.003, 8.359, 4.011], [7.978, 9.428, 1.732], [5.268, 5.689, 2.068], [5.013, 8.93, 2.38], [4.771, 10.784, 6.953], [8.213, 2.583, 10.281], [4.472, 4.337, 11.523], [5.734, 3.252, 8.603], [9.693, 1.365, 7.765], [8.597, 4.346, 7.809], [9.257, 5.396, 0.397], [2.376, 9.392, 0.921], [1.486, 10.073, 11.792], [6.611, 6.444, 1.585], [8.621, 9.298, 8.304], [0.924, 9.88, 6.942], [10.281, 0.227, 8.562], [4.891, 10.613, 0.142], [2.957, 5.209, 6.003], [1.216, 0.067, 9.329], [9.455, 7.054, 6.118], [4.618, 7.4, 11.58], [5.629, 9.137, 9.391], [7.274, 3.666, 1.259], [10.388, 8.294, 3.499], [7.006, 8.773, 5.408], [7.379, 10.788, 2.246], [6.052, 5.234, 6.11], [4.274, 7.85, 6.75], [7.772, 7.938, 10.974], [7.971, 10.867, 10.739], [7.198, 7.056, 8.02], [8.468, 5.504, 3.78], [7.34, 8.066, 4.241], [6.942, 5.347, 10.412], [1.47, 6.845, 8.122], [4.092, 11.681, 10.999], [9.374, 4.532, 4.595], [7.293, 0.42, 8.235]], "H": [[10.39, 4.588, 4.173], [4.517, 3.449, 4.541], [2.048, 9.413, 1.964], [0.54, 7.401, 3.949], [7.464, 2.697, 5.004], [4.671, 2.863, 2.041], [10.253, 4.981, 0.609], [11.053, 4.926, 6.74], [7.566, 10.931, 3.318], [8.067, 0.016, 11.228], [5.626, 10.88, 4.395], [3.615, 3.656, 11.434], [9.09, 3.48, 4.51], [0.656, 6.462, 7.505], [8.396, 11.716, 5.725], [3.747, 0.703, 11.595], [3.176, 9.064, 5.296], [0.678, 7.539, 11.204], [10.67, 5.96, 9.364], [11.12, 0.694, 11.316], [2.859, 7.409, 3.16], [1.407, 6.379, 9.117], [0.067, 3.278, 8.834], [7.65, 2.694, 1.59], [11.303, 3.477, 10.502], [2.175, 5.622, 5.348], [7.847, 11.642, 1.738], [1.77, 0.711, 8.626], [2.559, 4.252, 6.37], [1.741, 10.433, 6.471], [2.523, 5.94, 1.018], [0.931, 10.892, 0.451], [0.597, 9.069, 3.427], [4.771, 0.042, 2.652], [6.166, 1.854, 5.816], [4.809, 2.862, 8.139]], "Si": [[5.599, 6.602, 7.37], [6.884, 3.814, 7.142], [4.52, 4.854, 5.027], [11.813, 10.842, 8.337], [5.295, 4.701, 9.808], [6.072, 10.571, 10.544], [4.348, 9.373, 7.984], [8.458, 9.427, 11.746], [8.205, 0.992, 6.718], [5.583, 11.69, 8.191], [7.972, 4.055, 11.358], [7.272, 8.397, 9.244], [9.616, 5.156, 6.41], [11.705, 8.827, 5.84], [8.101, 8.171, 6.855], [8.609, 11.06, 8.955], [9.393, 2.871, 8.874], [3.959, 5.921, 0.634], [0.048, 8.895, 11.128], [11.454, 1.045, 9.907], [3.138, 6.434, 7.434], [6.707, 1.819, 9.51], [6.716, 8.176, 2.401], [6.769, 5.963, 4.529], [5.447, 3.907, 1.316], [9.76, 8.832, 1.978], [8.165, 5.786, 8.947], [1.364, 8.677, 8.408], [8.065, 5.26, 1.902], [4.15, 8.942, 0.712], [2.466, 10.771, 10.292], [4.229, 7.731, 3.652], [9.102, 7.275, 4.306], [4.29, 7.827, 9.855], [9.407, 7.02, 11.261], [10.234, 8.269, 8.525], [5.424, 9.916, 5.494], [6.488, 6.811, 11.569], [5.466, 10.756, 1.966]]}}, "run_times": ["melt and quenches on learned NEPs in LAMMPS, and an anneal on PET-MAD-S 1.6, 6 runs (123 to 125 atoms): 6,672 to 6,841 s each on 4 vCPUs (AMD EPYC).", "r²SCAN+rVV10 relaxation in VASP, 6 runs (123 to 125 atoms): 495 to 2,751 s each on 16 vCPUs (AMD EPYC, Intel Xeon).", "r²SCAN response to a field in VASP, 2 runs (123 to 125 atoms): 1,562 to 3,911 s each on 16 vCPUs (AMD EPYC).", "r²SCAN response to a field in VASP (again, by damped steps, as the Born charges had missed their sum rule), with no result: 8,388 s on 16 vCPUs (AMD EPYC).", "r²SCAN+rVV10 elastic constants in VASP, 6 runs (123 to 125 atoms): 1,170 to 3,587 s each on 16 vCPUs (AMD EPYC, Intel Xeon).", "HSE06 levels in VASP, 4 runs (123 to 125 atoms): 92 to 792 s each on 16 vCPUs (AMD EPYC).", "r²SCAN optical spectrum in VASP, 4 runs (123 to 125 atoms): 449 to 605 s each on 16 vCPUs (AMD EPYC, Intel Xeon).", "r²SCAN response to a field in VASP (again, by damped steps, as the Born charges had missed their sum rule) (123 atoms): 4,349 s on 16 vCPUs (AMD EPYC).", "r²SCAN+rVV10 force constants in VASP (123 atoms): 788 s on 16 vCPUs (AMD EPYC).", "r²SCAN response to a field in VASP, with no result, 2 runs: 75 to 135 s each on 16 vCPUs (AMD EPYC, Intel Xeon)."]}